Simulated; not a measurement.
{"series": "Exchange of X in SiX4 with NH3, in the gas", "what_changes": "the ligand X", "about": "These values are gathered from the members' own records, and the series may have further members that aren't given here. A pair of members is compared in the methods that have both. The methods disagree on it if two put it in opposite orders, each by more than any stated margin, and it's otherwise too close to tell if one is within that margin. Signs are counted likewise. A percentage is null where the mean size is within the margin. Agreement between methods doesn't show that they're right.", "quantities": [{"quantity": "the reaction's enthalpy at 298 K, in kJ/mol", "methods_and_checks": ["Single points, in Gaussian bases, on PBE0-D3(BJ) structures, with shared vibrational and spin–orbit terms. CCSD(T) is in a triple-zeta basis, with MP2's correction to quadruple zeta. A member may never have been made. The check that follows covers only the members that are marked as within it. On 30 measured exchange enthalpies (nearly all the mean, per ligand, of replacing all of a centre's halides, methyls or hydrides with HF or water), ωB97M-V is off by a mean of 5 kJ/mol (11%), and passes the marks that were set beforehand."], "members": [{"member": "SiH4 (X = H)", "note": "It's within the check.", "ωB97M-V": -30.1, "PBE0-D3(BJ)": -25.5, "r²SCAN-D4": -31.5, "ωB97M(2)": -29.1, "CCSD(T)": -30.4}, {"member": "SiMe4 (X = Me)", "note": "It's within the check.", "ωB97M-V": -56.4, "PBE0-D3(BJ)": -52.1, "r²SCAN-D4": -57.2, "ωB97M(2)": -57.0, "CCSD(T)": -57.4}, {"member": "SiEt4 (X = Et)", "note": "It's within the check.", "ωB97M-V": -58.1, "PBE0-D3(BJ)": -54.4, "r²SCAN-D4": -60.2, "ωB97M(2)": -58.8, "CCSD(T)": -58.3}, {"member": "Si(SiH3)4 (X = SiH3, silyl)", "ωB97M-V": -16.5, "PBE0-D3(BJ)": 1.0, "r²SCAN-D4": -7.3, "ωB97M(2)": -15.1, "CCSD(T)": -12.2}, {"member": "SiF4 (X = F)", "note": "It's within the check.", "ωB97M-V": 63.4, "PBE0-D3(BJ)": 59.8, "r²SCAN-D4": 69.1, "ωB97M(2)": 64.9, "CCSD(T)": 68.6}, {"member": "SiCl4 (X = Cl)", "note": "It's within the check.", "ωB97M-V": 14.5, "PBE0-D3(BJ)": 17.2, "r²SCAN-D4": 16.8, "ωB97M(2)": 14.0, "CCSD(T)": 13.4}, {"member": "SiBr4 (X = Br)", "note": "It's within the check.", "ωB97M-V": 10.3, "PBE0-D3(BJ)": 16.4, "r²SCAN-D4": 13.0, "ωB97M(2)": 12.8, "CCSD(T)": 10.4}, {"member": "SiI4 (X = I)", "note": "It's within the check.", "ωB97M-V": 6.4, "PBE0-D3(BJ)": 17.1, "r²SCAN-D4": 9.7, "ωB97M(2)": 11.2, "CCSD(T)": 8.9}, {"member": "Si(NCO)4 (X = NCO, isocyanato)", "ωB97M-V": 22.0, "PBE0-D3(BJ)": 23.6, "r²SCAN-D4": 23.2, "ωB97M(2)": 24.4, "CCSD(T)": 24.1}, {"member": "Si(NMe2)4 (X = NMe2, dimethylamido)", "ωB97M-V": 8.6, "PBE0-D3(BJ)": 7.1, "r²SCAN-D4": 6.3, "ωB97M(2)": 8.4, "CCSD(T)": 9.1}, {"member": "Si(NEtMe)4 (X = NEtMe, ethylmethylamido)", "ωB97M-V": 9.8, "PBE0-D3(BJ)": 7.4, "r²SCAN-D4": 5.6, "ωB97M(2)": 9.0}, {"member": "Si(NEt2)4 (X = NEt2, diethylamido)", "ωB97M-V": 6.4, "PBE0-D3(BJ)": -1.6, "r²SCAN-D4": -1.0, "ωB97M(2)": 3.7}, {"member": "Si(OMe)4 (X = OMe, methoxo)", "ωB97M-V": 49.0, "PBE0-D3(BJ)": 45.3, "r²SCAN-D4": 50.4, "ωB97M(2)": 49.6, "CCSD(T)": 51.5}, {"member": "Si(OEt)4 (X = OEt, ethoxo)", "ωB97M-V": 51.6, "PBE0-D3(BJ)": 48.1, "r²SCAN-D4": 52.7, "ωB97M(2)": 51.3, "CCSD(T)": 53.8}, {"member": "Si(OiPr)4 (X = OiPr, isopropoxo)", "ωB97M-V": 55.8, "PBE0-D3(BJ)": 52.0, "r²SCAN-D4": 56.7, "ωB97M(2)": 56.7, "CCSD(T)": 58.5}, {"member": "Si(OtBu)4 (X = OtBu, tert-butoxo)", "ωB97M-V": 61.0, "PBE0-D3(BJ)": 54.7, "r²SCAN-D4": 58.4, "ωB97M(2)": 58.6}], "agreement": {"margin": 4.0, "all methods": {"on_each_member's_sign": {"agree": 14, "disagree": 0, "too_close_to_tell": 2}, "on_each_pair's_order": {"agree": 102, "disagree": 0, "too_close_to_tell": 18}}, "PBE0-D3(BJ) against ωB97M-V": {"on_each_member's_sign": {"agree": 14, "disagree": 0, "too_close_to_tell": 2}, "on_each_pair's_order": {"agree": 102, "disagree": 0, "too_close_to_tell": 18}, "mean_difference": 1.15, "mean_absolute_difference_as_percent_of_the_mean_size": 16.2, "mean_absolute_difference_in_changes_between_members_as_percent_of_their_mean_size": 16.9}, "r²SCAN-D4 against ωB97M-V": {"on_each_member's_sign": {"agree": 15, "disagree": 0, "too_close_to_tell": 1}, "on_each_pair's_order": {"agree": 104, "disagree": 0, "too_close_to_tell": 16}, "mean_difference": 0.437, "mean_absolute_difference_as_percent_of_the_mean_size": 9.3, "mean_absolute_difference_in_changes_between_members_as_percent_of_their_mean_size": 10.2}, "ωB97M(2) against ωB97M-V": {"on_each_member's_sign": {"agree": 15, "disagree": 0, "too_close_to_tell": 1}, "on_each_pair's_order": {"agree": 104, "disagree": 0, "too_close_to_tell": 16}, "mean_difference": 0.431, "mean_absolute_difference_as_percent_of_the_mean_size": 4.5, "mean_absolute_difference_in_changes_between_members_as_percent_of_their_mean_size": 4.9}, "CCSD(T) against ωB97M-V": {"on_each_member's_sign": {"agree": 13, "disagree": 0}, "on_each_pair's_order": {"agree": 72, "disagree": 0, "too_close_to_tell": 6}, "mean_difference": 1.5, "mean_absolute_difference_as_percent_of_the_mean_size": 5.6, "mean_absolute_difference_in_changes_between_members_as_percent_of_their_mean_size": 4.9}}}, {"quantity": "the saddle point's enthalpy over the separate reactants at 298 K, in kJ/mol", "methods_and_checks": ["Single points, in Gaussian bases, on PBE0-D3(BJ) structures, with shared vibrational and spin–orbit terms. CCSD(T) is in a triple-zeta basis, with MP2's correction to quadruple zeta. A member may never have been made. The check that follows covers only the members that are marked as within it. A check on 9 measured activation energies (of β-hydride elimination from alkyls of B, Al and Ga, and of the decay of SiH4, Si2H6 and GeH4) missed its marks, as only 5 gave a saddle in PBE0. With ωB97M-V added for such saddles, 9 of the same cases give one, and ωB97M-V is off by a mean of 10 kJ/mol (6.3%), and most on Si2H6, whose saddle lies under its products. Its changes between like molecules are 83% off, and too few are clear for a verdict. Any complex of the two reactants isn't calculated here. Where a Lewis acid meets a base such as NH3 or H2O, the barrier from their complex can be higher by 100 kJ/mol or more."], "members": [{"member": "SiH4 (X = H)", "ωB97M-V": 171.7, "PBE0-D3(BJ)": 156.2, "r²SCAN-D4": 155.8, "ωB97M(2)": 179.0, "CCSD(T)": 181.3}, {"member": "SiMe4 (X = Me)", "ωB97M-V": 217.8, "PBE0-D3(BJ)": 208.6, "r²SCAN-D4": 207.3, "ωB97M(2)": 224.0, "CCSD(T)": 223.2}, {"member": "SiEt4 (X = Et)", "ωB97M-V": 223.1, "PBE0-D3(BJ)": 213.5, "r²SCAN-D4": 210.9, "ωB97M(2)": 228.4, "CCSD(T)": 227.5}, {"member": "Si(SiH3)4 (X = SiH3, silyl)", "ωB97M-V": 162.5, "PBE0-D3(BJ)": 151.5, "r²SCAN-D4": 156.6, "ωB97M(2)": 172.1, "CCSD(T)": 174.8}, {"member": "SiF4 (X = F)", "ωB97M-V": 100.3, "PBE0-D3(BJ)": 92.0, "r²SCAN-D4": 92.1, "ωB97M(2)": 107.2, "CCSD(T)": 116.5}, {"member": "SiCl4 (X = Cl)", "ωB97M-V": 71.8, "PBE0-D3(BJ)": 63.3, "r²SCAN-D4": 64.4, "ωB97M(2)": 75.6, "CCSD(T)": 78.4}, {"member": "SiBr4 (X = Br)", "ωB97M-V": 56.6, "PBE0-D3(BJ)": 49.5, "r²SCAN-D4": 51.4, "ωB97M(2)": 59.1, "CCSD(T)": 61.1}, {"member": "Si(NCO)4 (X = NCO, isocyanato)", "ωB97M-V": 94.5, "PBE0-D3(BJ)": 93.8, "r²SCAN-D4": 95.1, "ωB97M(2)": 95.2, "CCSD(T)": 96.8}, {"member": "Si(NMe2)4 (X = NMe2, dimethylamido)", "ωB97M-V": 153.0, "PBE0-D3(BJ)": 142.3, "r²SCAN-D4": 139.3, "ωB97M(2)": 153.7, "CCSD(T)": 152.9}, {"member": "Si(NEtMe)4 (X = NEtMe, ethylmethylamido)", "ωB97M-V": 167.1, "PBE0-D3(BJ)": 157.9, "r²SCAN-D4": 154.3, "ωB97M(2)": 166.5}, {"member": "Si(NEt2)4 (X = NEt2, diethylamido)", "ωB97M-V": 182.4, "PBE0-D3(BJ)": 171.4, "r²SCAN-D4": 171.0, "ωB97M(2)": 182.5}, {"member": "Si(OMe)4 (X = OMe, methoxo)", "ωB97M-V": 116.0, "PBE0-D3(BJ)": 105.9, "r²SCAN-D4": 105.5, "ωB97M(2)": 120.0, "CCSD(T)": 122.8}, {"member": "Si(OEt)4 (X = OEt, ethoxo)", "ωB97M-V": 117.6, "PBE0-D3(BJ)": 107.8, "r²SCAN-D4": 107.1, "ωB97M(2)": 120.7, "CCSD(T)": 123.5}, {"member": "Si(OiPr)4 (X = OiPr, isopropoxo)", "ωB97M-V": 120.8, "PBE0-D3(BJ)": 113.3, "r²SCAN-D4": 112.7, "ωB97M(2)": 126.2}, {"member": "Si(OtBu)4 (X = OtBu, tert-butoxo)", "ωB97M-V": 164.3, "PBE0-D3(BJ)": 154.2, "r²SCAN-D4": 155.1, "ωB97M(2)": 167.2}], "agreement": {"margin": 4.0, "all methods": {"on_each_member's_sign": {"agree": 15, "disagree": 0}, "on_each_pair's_order": {"agree": 94, "disagree": 1, "too_close_to_tell": 10}}, "PBE0-D3(BJ) against ωB97M-V": {"on_each_member's_sign": {"agree": 15, "disagree": 0}, "on_each_pair's_order": {"agree": 98, "disagree": 0, "too_close_to_tell": 7}, "mean_difference": -9.22, "mean_absolute_difference_as_percent_of_the_mean_size": 6.5, "mean_absolute_difference_in_changes_between_members_as_percent_of_their_mean_size": 5.3}, "r²SCAN-D4 against ωB97M-V": {"on_each_member's_sign": {"agree": 15, "disagree": 0}, "on_each_pair's_order": {"agree": 95, "disagree": 0, "too_close_to_tell": 10}, "mean_difference": -9.39, "mean_absolute_difference_as_percent_of_the_mean_size": 6.7, "mean_absolute_difference_in_changes_between_members_as_percent_of_their_mean_size": 7.7}, "ωB97M(2) against ωB97M-V": {"on_each_member's_sign": {"agree": 15, "disagree": 0}, "on_each_pair's_order": {"agree": 99, "disagree": 1, "too_close_to_tell": 5}, "mean_difference": 3.86, "mean_absolute_difference_as_percent_of_the_mean_size": 2.8, "mean_absolute_difference_in_changes_between_members_as_percent_of_their_mean_size": 6.0}, "CCSD(T) against ωB97M-V": {"on_each_member's_sign": {"agree": 11, "disagree": 0}, "on_each_pair's_order": {"agree": 54, "disagree": 0, "too_close_to_tell": 1}, "mean_difference": 6.72, "mean_absolute_difference_as_percent_of_the_mean_size": 5.0, "mean_absolute_difference_in_changes_between_members_as_percent_of_their_mean_size": 7.9}}}]}